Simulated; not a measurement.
{"formula": "TlMgMnBr5", "space_group": "C2/c", "property": "refractive index and optical absorption", "method": {"name": "r²SCAN+U+rVV10 by independent particles, moved to HSE06's gap, without excitons, local fields, phonons or spin–orbit coupling", "program": "dft", "known_error": "We have no test on magnets, and in our tests on 54 other crystals with direct gaps over 1.2 eV, it missed the refractive index measured below the gap by 3% on average."}, "notes": ["In a magnet one shift for all transitions is crude, and those within an ion's own shell, which colour many such crystals, are missing. If p, d or f levels of Tl form a band edge, spin–orbit coupling mixes them, which can brighten a weak or forbidden transition, though not one that parity forbids, and can shrink the spread between polarisations.", "Spin–orbit coupling, which is left out, narrows the band gap by an estimated 0.27 eV, and may move the onsets by as much.", "The onsets share the error of HSE06's gap. In our tests on 44 magnetic insulators of 3d metals, HSE06 missed the measured gap, mostly an edge of absorption, by 0.7 eV on average, and was usually too wide.", "The remaining notes are on the crystal's structure and ground state.", "In our tests on five chlorides and bromides, the gap in r²SCAN with a U was up to 1.5 eV too narrow.", "With spin–orbit coupling a gap in r²SCAN+U+rVV10 is usually too narrow, so it needn't be nearer the real one than the gap without.", "r²SCAN+U+rVV10 can choose the wrong magnetic order, or give one to a crystal that really has none."], "caution": "The crystal's structure or ground state is in some doubt; see the notes after the results.", "structure": {"cell": {"a": 8.986, "b": 12.1, "c": 9.633, "beta": 110.46}, "sites": [["Tl", "4e", 0, 0.3448, 0.25], ["Mg", "4a", 0, 0, 0], ["Mn", "4e", 0, 0.6807, 0.25], ["Br", "4e", 0, 0.0763, 0.25], ["Br", "8f", 0.1192, 0.2004, 0.6038], ["Br", "8f", 0.1929, 0.4318, 0.9552]], "relaxed_in": "r²SCAN+U+rVV10 (U = 1.7 eV on Mn)", "starting_structure": "a calculated one from the Alexandria database"}, "values": {"refractive_index_at_long_wavelengths": 1.92, "electronic_permittivity": 3.67, "refractive_index_at_589_nm": 1.97, "refractive_index_at_589_nm_by_polarisation": {"at 34° from c": 1.93, "along b": 1.98, "at 55° from a": 1.99}, "birefringence_at_long_wavelengths": 0.051, "birefringence_at_589_nm": 0.058, "abbe_number": 25, "onset_of_direct_absorption_at_1_per_μm_eV": 4.83, "onset_above_band_gap_eV": 0.13, "onset_of_direct_absorption_at_10_per_μm_eV": 5.11, "direct_absorption_at_589_nm_per_μm": 0, "efficiency_of_an_ideal_solar_cell_0.5_μm_thick_by_direct_absorption_percent": 0.0}, "ground_state": {"method": "r²SCAN+U+rVV10", "program": "dft", "energy_above_hull_meV_per_atom": 72, "magnetic_order": "antiferromagnetic"}, "notes_on_the_results": {"notes": ["Every transition is moved up by 0.56 eV, which makes the least direct gap 4.72 eV, as in HSE06. The band gap in HSE06 is 4.70 eV, and without phonons nothing is absorbed between the two.", "The transition across r²SCAN+U+rVV10's least direct gap is weak: its Kane energy 2|p|²/m is 0.01 eV, as a mean over polarisations. The first transition at that point whose mean Kane energy is 1 eV or more lies 0.77 eV higher.", "Some polarisation reaches 1 per μm at 4.81 eV, and at 4.96 eV all of them do, a spread of 0.14 eV. The first polarisation lies nearly perpendicular to the bc plane and the last at 9° from c, 90° apart.", "Up to 12 eV, the mean ε₂, smoothed by 0.1 eV, has peaks of 6.0 at 6.4 eV and 4.6 at 9.9 eV.", "The remaining notes are on the crystal's structure and ground state.", "The ground state's band edges weren't searched for again with spin–orbit coupling, so its gap with that may be too wide."]}, "run_times": {"this_property": ["HSE06 single point with band energies (32 atoms, 6 k-points, bands at 8 k-points, spin-polarised): 65 s on 32 vCPUs (Intel Xeon).", "r²SCAN+U+rVV10 single point with independent-particle optics (32 atoms, 48 k-points, 24-point k-mesh for the optics, 337 bands, k·p interpolation between the k-points, spin-polarised): 5.4 min on 16 vCPUs (Intel Xeon).", "r²SCAN+U+rVV10 single point with independent-particle optics (32 atoms, 48 k-points, 1 k-point for the optics, 102 empty bands, spin-polarised): 2.2 min on 16 vCPUs (Intel Xeon).", "Together these used 2.6 vCPU-hours."]}}